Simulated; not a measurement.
{"material": "amorphous SiO₂/largely crystalline HfO₂ with an oxide layer of 75% B and 25% In", "family": "dipole layers between amorphous silica and largely crystalline hafnia", "design": {"dopant": "B", "codopant": "In", "share": 25}, "added_cations_1e14_per_cm2": {"B": 5.44, "In": 1.81}, "method": "Learned potentials made this structure. NEP89 quenched the two films, and PET-MAD relaxed them, and then, with every mass set to 25 u, melted the middle of the stack at 5000 K, held it at 3200 K for 4.5 ps, cooled it to 1400 K in 9 ps and then to 100 K, and relaxed it. r²SCAN at 500 eV (PAW, Γ point, dipole correction) then relaxed it for up to 12 steps, towards 0.12 eV/Å. Atoms tagged 0 stayed where the potentials put them, and those tagged 2 moved as one body. The undoped stacks' and crystalline oxides' values were calculated beforehand in the DFT code, with the same PAW files. A threshold shift is the vacuum step of a blank, which is the same stack with a layer of HfO₂, less this stack's.", "check_against_measurements": "This method missed its check: for six elements, differences between mean shifts were 0.32 V off, where 0.25 was allowed and predicting no change gives 0.44. That supports a large change's direction, and not its size. The other quantities are unchecked. No measured shift was compared for B. No measured shift was compared for In.", "limits": "There is no silicon channel, gate metal or fixed charge, and the layer was put at the interface by hand. The potentials have no explicit long-range electrostatics. PET-MAD's energies favour large dipoles more than r²SCAN's do, so it probably exaggerates differences between layers. The slab's free faces can set its gap. The melt's height is fixed by an assumed volume for each oxide, which the added thickness mostly repeats.", "note": "This is one small glass. Its step scatters from glass to glass by 0.6 to 1.2 V, depending on the layer, so only the mean of many is a prediction. A state's shares are as the DFT code divides it among the atoms, and another division would give other shares.", "zero_of_the_shifts": "The blank only adds HfO₂ to HfO₂, which should shift nothing, yet its vacuum step lies 0.26 ± 0.05 V from that of the stack with no layer, for an unknown cause. So the zero of these shifts is unsure by about that much, and those from the blank were mostly more negative than the measured ones. This layer's mean shift is negative from the blank and positive from the stack with no layer, so the calculation doesn't show which way it moves a threshold.", "threshold_shift_of_all_cells_V": {"mean": -0.153, "standard_error": 0.076, "cells": 126, "mean_from_the_stack_with_no_layer": 0.111}, "r2SCAN": {"vacuum_step_hafnia_less_silica_eV": -1.091, "slab_gap_eV": 3.485, "highest_filled_state_shares": {"Si": 0.0, "O": 0.96, "Hf": 0.04, "B": 0.0, "In": 0.0}, "lowest_empty_state_shares": {"Si": 0.0, "O": 0.51, "Hf": 0.16, "B": 0.01, "In": 0.31}, "threshold_shift_V": -0.688, "largest_force_left_eV_per_angstrom": 0.182, "dopants": {"B": {"effective_coordination_number": 3.09, "oxygen_bond_angstrom": 1.391, "share_of_its_oxygens_on_Si": 0.11, "share_of_its_oxygens_on_Hf": 0.89}, "In": {"effective_coordination_number": 4.52, "oxygen_bond_angstrom": 2.134, "share_of_its_oxygens_on_Si": 0.0, "share_of_its_oxygens_on_Hf": 0.9}}, "Si_O_Si_bridges": 44, "oxygens_on_one_Si": 8, "O_O_bonds": 0}, "structure_from_the_learned_potentials": {"cell_angstrom": [10.5, 10.5, 29.0], "elements": "Si O O Si O O O O O O O O O O Si O O O O Si O Si O Si O O O Si O O Si O Si Si O O O O O Si O O Si Si Si Si Si O O O O O O Si Si O O O Si Si Si Si O O O O O O Si Si O O O O O Hf O O Hf Hf O O O Hf Hf O Hf O Hf O O Hf O O O O O O O O O O Hf Hf O Hf O Hf Hf Hf O O Hf O O O O O O O O Hf O O O O O O Hf O O Hf O Hf Hf O Hf O Hf Hf Hf O O O B B O O O O O O In O O O B B B In O O O B", "tags": "01100000110010110111111101010010011001101110101111100110110000110000011012222112121222122211122222122121112111112111221112112121122211112221212211111111111111111111", "positions_angstrom": [[5.218, 5.362, 8.095], [0.082, 10.113, 12.193], [8.445, 3.597, 9.386], [4.324, 3.213, 6.206], [1.137, 1.319, 6.022], [6.629, 0.207, 6.224], [0.399, 10.289, 8.176], [4.559, 6.758, 7.536], [2.924, 4.786, 9.948], [4.565, 4.243, 14.98], [2.836, 3.386, 5.564], [2.194, 7.564, 6.752], [0.96, 8.671, 10.152], [7.838, 1.337, 8.342], [1.914, 3.58, 9.347], [9.177, 6.059, 10.056], [4.456, 1.588, 6.335], [8.94, 8.722, 9.789], [7.644, 4.319, 12.133], [9.992, 1.105, 11.942], [5.584, 5.717, 9.651], [4.662, 9.582, 9.454], [4.451, 10.264, 10.887], [4.773, 10.462, 12.473], [0.028, 6.51, 5.603], [0.709, 2.142, 12.088], [10.154, 7.907, 7.757], [0.582, 8.623, 11.737], [5.563, 3.87, 5.33], [4.366, 4.037, 7.628], [1.247, 3.182, 13.183], [4.326, 9.26, 6.383], [7.028, 4.199, 6.032], [9.523, 4.767, 9.19], [9.781, 7.661, 12.001], [3.38, 8.829, 8.748], [7.637, 2.713, 6.24], [5.726, 8.376, 9.641], [4.1, 1.359, 12.909], [1.472, 2.885, 6.3], [4.942, 3.791, 11.558], [7.186, 7.18, 11.294], [5.715, 7.063, 10.585], [0.607, 7.782, 6.434], [3.382, 3.756, 11.182], [0.201, 0.11, 6.555], [8.712, 7.414, 10.779], [6.325, 10.436, 12.975], [0.011, 4.095, 13.701], [8.9, 1.622, 13.042], [4.465, 7.129, 11.658], [1.792, 2.91, 7.892], [9.182, 0.542, 6.243], [6.438, 3.255, 11.911], [8.104, 2.066, 9.746], [9.522, 5.233, 7.653], [6.831, 2.153, 10.769], [2.677, 2.502, 10.35], [10.381, 8.952, 8.989], [7.81, 1.194, 6.74], [5.103, 0.162, 6.776], [3.623, 8.076, 7.322], [0.435, 4.141, 9.677], [9.318, 1.259, 10.476], [5.194, 0.178, 8.384], [0.514, 9.245, 5.719], [6.644, 5.122, 7.327], [0.252, 3.848, 5.827], [9.777, 5.136, 6.066], [3.477, 7.784, 12.801], [2.516, 3.995, 12.557], [8.309, 4.967, 5.344], [8.954, 9.263, 18.023], [5.41, 8.391, 21.845], [5.411, 5.672, 21.661], [1.913, 6.927, 23.243], [1.912, 5.673, 21.661], [8.454, 2.709, 15.456], [8.799, 5.584, 19.567], [5.408, 1.671, 23.234], [7.264, 9.627, 19.957], [3.658, 0.378, 23.599], [0.916, 4.105, 17.37], [7.159, 9.509, 22.131], [0.16, 4.264, 22.149], [1.907, 3.146, 21.852], [6.098, 1.298, 17.586], [7.156, 2.818, 23.669], [8.906, 1.671, 23.237], [8.909, 3.15, 21.856], [2.262, 6.108, 18.198], [1.893, 4.204, 19.2], [9.479, 7.206, 15.94], [7.158, 8.073, 23.665], [1.903, 0.423, 21.648], [8.913, 5.678, 21.667], [8.906, 0.424, 21.648], [1.911, 8.393, 21.845], [10.475, 9.516, 19.823], [0.157, 2.818, 23.67], [5.408, 0.42, 21.647], [2.412, 2.232, 18.875], [3.659, 4.261, 22.141], [1.244, 0.435, 18.812], [4.782, 1.918, 18.858], [7.049, 8.476, 18.257], [3.661, 8.075, 23.664], [4.339, 2.373, 14.605], [8.554, 3.964, 13.895], [0.376, 6.094, 17.088], [7.878, 5.596, 14.98], [3.216, 0.095, 19.149], [5.41, 6.925, 23.244], [1.942, 2.356, 14.434], [0.105, 0.964, 17.127], [4.53, 6.902, 18.61], [7.156, 0.377, 23.604], [3.663, 5.63, 23.616], [5.816, 4.441, 17.72], [6.41, 2.701, 13.474], [10.385, 1.665, 19.571], [3.66, 9.51, 22.127], [3.735, 4.446, 19.972], [5.91, 9.889, 17.554], [7.16, 5.63, 23.621], [1.591, 6.559, 15.556], [8.91, 8.396, 21.853], [10.082, 7.197, 18.78], [8.807, 0.425, 19.597], [5.41, 3.145, 21.85], [0.168, 5.631, 23.624], [1.906, 1.671, 23.236], [7.286, 4.34, 20.045], [5.534, 5.294, 19.453], [7.428, 0.954, 14.268], [9.099, 4.963, 17.653], [0.161, 9.512, 22.129], [0.155, 0.376, 23.604], [8.912, 6.928, 23.249], [10.262, 9.811, 16.049], [7.159, 4.264, 22.146], [1.192, 0.053, 14.908], [3.657, 2.819, 23.665], [0.164, 8.074, 23.663], [10.232, 8.605, 18.622], [3.504, 6.598, 17.796], [3.812, 6.661, 16.413], [7.111, 7.203, 16.479], [4.063, 9.217, 13.241], [3.21, 1.088, 15.81], [7.134, 6.793, 19.334], [0.799, 8.977, 17.688], [5.766, 5.494, 15.996], [5.888, 1.504, 15.63], [0.107, 4.546, 20.003], [7.936, 1.683, 18.263], [2.901, 6.666, 15.316], [2.068, 1.084, 15.088], [8.216, 6.702, 15.79], [9.559, 2.885, 17.269], [1.911, 8.019, 12.424], [8.501, 10.167, 15.313], [3.515, 6.826, 14.111], [3.553, 1.408, 19.008]]}, "structure_after_r2SCAN": {"cell_angstrom": [10.5, 10.5, 29.0], "elements": "Si O O Si O O O O O O O O O O Si O O O O Si O Si O Si O O O Si O O Si O Si Si O O O O O Si O O Si Si Si Si Si O O O O O O Si Si O O O Si Si Si Si O O O O O O Si Si O O O O O Hf O O Hf Hf O O O Hf Hf O Hf O Hf O O Hf O O O O O O O O O O Hf Hf O Hf O Hf Hf Hf O O Hf O O O O O O O O Hf O O O O O O Hf O O Hf O Hf Hf O Hf O Hf Hf Hf O O O B B O O O O O O In O O O B B B In O O O B", "tags": "01100000110010110111111101010010011001101110101111100110110000110000011012222112121222122211122222122121112111112111221112112121122211112221212211111111111111111111", "positions_angstrom": [[5.218, 5.362, 8.095], [0.134, 10.07, 12.185], [8.474, 3.579, 9.396], [4.324, 3.213, 6.206], [1.137, 1.319, 6.022], [6.629, 0.207, 6.224], [0.399, 10.289, 8.176], [4.559, 6.758, 7.536], [2.947, 4.766, 9.941], [4.53, 4.201, 14.733], [2.836, 3.386, 5.564], [2.194, 7.564, 6.752], [0.962, 8.624, 10.134], [7.838, 1.337, 8.342], [1.915, 3.578, 9.346], [9.164, 6.065, 10.036], [4.456, 1.588, 6.335], [8.94, 8.735, 9.794], [7.651, 4.231, 12.074], [10.047, 1.061, 11.921], [5.584, 5.708, 9.652], [4.664, 9.574, 9.443], [4.419, 10.228, 10.878], [4.759, 10.392, 12.457], [0.028, 6.51, 5.603], [0.772, 2.067, 12.152], [10.154, 7.907, 7.757], [0.592, 8.573, 11.718], [5.563, 3.87, 5.33], [4.366, 4.037, 7.628], [1.278, 3.154, 13.219], [4.326, 9.26, 6.383], [7.028, 4.199, 6.032], [9.529, 4.767, 9.189], [9.774, 7.644, 11.991], [3.38, 8.829, 8.748], [7.637, 2.713, 6.24], [5.723, 8.366, 9.642], [4.095, 1.292, 12.899], [1.472, 2.885, 6.3], [4.945, 3.702, 11.536], [7.184, 7.176, 11.292], [5.714, 7.052, 10.585], [0.607, 7.782, 6.434], [3.379, 3.723, 11.173], [0.201, 0.11, 6.555], [8.704, 7.413, 10.77], [6.317, 10.33, 12.918], [-0.007, 4.004, 13.72], [8.903, 1.526, 12.98], [4.474, 7.09, 11.67], [1.792, 2.91, 7.892], [9.182, 0.542, 6.243], [6.445, 3.17, 11.872], [8.15, 2.042, 9.741], [9.522, 5.233, 7.653], [6.859, 2.073, 10.739], [2.655, 2.484, 10.341], [10.381, 8.952, 8.989], [7.81, 1.194, 6.74], [5.103, 0.162, 6.776], [3.623, 8.076, 7.322], [0.452, 4.169, 9.681], [9.402, 1.26, 10.444], [5.194, 0.178, 8.384], [0.514, 9.245, 5.719], [6.644, 5.122, 7.327], [0.252, 3.848, 5.827], [9.777, 5.136, 6.066], [3.466, 7.727, 12.804], [2.499, 3.984, 12.53], [8.309, 4.967, 5.344], [8.844, 8.859, 17.912], [5.213, 7.885, 21.703], [5.214, 5.166, 21.518], [1.716, 6.42, 23.1], [1.715, 5.167, 21.518], [8.458, 2.451, 15.364], [8.624, 5.184, 19.432], [5.211, 1.165, 23.092], [7.17, 9.294, 19.827], [3.461, -0.128, 23.456], [0.8, 3.769, 17.251], [6.962, 9.003, 21.988], [-0.037, 3.758, 22.006], [1.71, 2.64, 21.71], [5.978, 0.974, 17.485], [6.96, 2.312, 23.526], [8.71, 1.165, 23.094], [8.713, 2.643, 21.713], [2.109, 5.783, 18.116], [1.732, 3.874, 19.091], [9.393, 6.884, 15.855], [6.962, 7.567, 23.522], [1.706, -0.083, 21.505], [8.717, 5.171, 21.524], [8.71, -0.082, 21.505], [1.715, 7.887, 21.702], [10.329, 9.043, 19.75], [-0.039, 2.312, 23.527], [5.211, -0.086, 21.504], [2.262, 1.869, 18.853], [3.463, 3.755, 21.998], [1.218, 0.095, 19.299], [4.65, 1.673, 18.7], [6.93, 8.152, 18.178], [3.464, 7.569, 23.521], [4.407, 2.305, 14.561], [8.53, 3.767, 13.824], [0.267, 5.801, 16.964], [7.783, 5.348, 14.878], [3.226, -0.198, 19.238], [5.214, 6.419, 23.101], [2.02, 2.389, 14.48], [-0.246, 0.569, 17.624], [4.328, 6.598, 18.634], [6.96, -0.13, 23.461], [3.466, 5.124, 23.473], [5.58, 4.209, 17.529], [6.464, 2.587, 13.428], [10.316, 1.223, 20.016], [3.464, 9.003, 21.984], [3.574, 4.039, 19.844], [5.824, 9.573, 17.407], [6.964, 5.124, 23.478], [1.52, 6.255, 15.444], [8.714, 7.89, 21.71], [9.932, 6.782, 18.714], [8.749, 0.081, 19.423], [5.213, 2.639, 21.707], [-0.029, 5.124, 23.482], [1.71, 1.165, 23.093], [7.091, 3.938, 19.884], [5.359, 4.933, 19.32], [7.476, 0.77, 14.228], [8.959, 4.64, 17.511], [-0.035, 9.005, 21.986], [-0.042, -0.13, 23.462], [8.716, 6.422, 23.107], [10.223, 9.662, 16.197], [6.963, 3.757, 22.004], [1.089, 0.284, 15.308], [3.461, 2.313, 23.522], [-0.032, 7.568, 23.52], [10.127, 8.183, 18.532], [3.344, 6.323, 17.767], [3.687, 6.484, 16.402], [7.022, 6.973, 16.352], [4.028, 9.168, 13.24], [3.285, 1.162, 15.91], [6.978, 6.426, 19.205], [0.694, 8.494, 17.601], [5.648, 5.38, 15.877], [5.928, 1.323, 15.544], [-0.098, 4.073, 19.853], [7.786, 1.407, 18.209], [2.819, 6.486, 15.273], [2.086, 1.208, 15.286], [8.126, 6.433, 15.689], [9.433, 2.593, 17.194], [1.903, 7.951, 12.413], [8.532, 9.987, 15.276], [3.485, 6.779, 14.116], [3.466, 1.112, 18.943]]}, "run_times": ["melt and quench of 2 cells with the learned potential PET-MAD, 64 runs (164 atoms): 2,029 to 5,369 s each on 4 vCPUs (AMD EPYC, Intel Xeon).", "r²SCAN relaxation, 127 runs (164 atoms): 110 to 740 s each on 16 vCPUs (AMD EPYC, Intel Xeon).", "HSE06 single point, 4 runs (164 atoms): 589 to 679 s each on 16 vCPUs (AMD EPYC)."]}